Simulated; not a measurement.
{"formula": "CsAuI2Cl", "space_group": "I4/mmm", "property": "electric field gradients and quadrupole couplings", "method": {"name": "r²SCAN+rVV10", "program": "dft", "known_error": "These runs use's own PAW data, which differ from the ground state's."}, "notes": ["The gradients are for atoms at rest. Vzz is the tensor's principal value of largest size. A coupling is the size of eQVzz/h, for the isotope's tabulated quadrupole moment Q (Stone, IAEA, INDC(NDS)-0833, 2021). A site's number counts its element's sites in the structure's order.", "Spin–orbit coupling is left out, which can move the gradients at and beside Au and I. In our tests it moved some heavy elements' by next to nothing, and Bi's in Bi₂Se₃ by over half."], "caution": "The crystal's structure or ground state is in some doubt; see the notes after the results.", "structure": {"cell": {"a": 8.15, "c": 11.101}, "sites": [["Cs", "4d", 0, 0.5, 0.25], ["Au", "2a", 0, 0, 0], ["Au", "2b", 0, 0, 0.5], ["I", "8h", 0.2323, 0.2323, 0], ["Cl", "4e", 0, 0, 0.291]], "relaxed_in": "r²SCAN+rVV10", "starting_structure": "a calculated one, made by putting other elements into a structure from the Materials Project or the Crystallography Open Database and relaxing it with the learned potential PET-OMat"}, "values": {"sites": {"Cs": {"Vzz_1e21_V_per_m2": -0.88, "asymmetry": 0.0, "isotope": "133Cs", "quadrupole_coupling_size_MHz": 0.073, "highest_NQR_line_MHz": 0.016}, "Au1": {"Vzz_1e21_V_per_m2": 9.5, "asymmetry": 0.0, "Vzz_axis": "along c", "isotope": "197Au", "quadrupole_coupling_size_MHz": 126, "highest_NQR_line_MHz": 62.8}, "Au2": {"Vzz_1e21_V_per_m2": -32.9, "asymmetry": 0.0, "Vzz_axis": "along c (towards a neighbouring Cl)", "isotope": "197Au", "quadrupole_coupling_size_MHz": 435, "highest_NQR_line_MHz": 218}, "I": {"Vzz_1e21_V_per_m2": 81.7, "asymmetry": 0.04, "isotope": "127I", "quadrupole_coupling_size_MHz": 1359, "highest_NQR_line_MHz": 408}, "Cl": {"Vzz_1e21_V_per_m2": 20.6, "asymmetry": 0.0, "isotope": "35Cl", "quadrupole_coupling_size_MHz": 40.7, "highest_NQR_line_MHz": 20.4}}}, "ground_state": {"method": "r²SCAN+rVV10", "program": "dft", "energy_above_hull_meV_per_atom": 5, "magnetic_order": "none"}, "notes_on_the_results": {"notes": ["By Löwdin's projections in the DFT code, Au1's d orbitals hold 9.56 electrons, and dxy + dx²−y² − (dxz + dyz)/2 − dz² is −0.33, with z along the axis of Vzz; Au2's d orbitals hold 9.58 electrons, and dxy + dx²−y² − (dxz + dyz)/2 − dz² is +0.25, with z along the axis of Vzz. These counts move charge from anions to cations, so they compare only between sites with like neighbours, and to about 0.03 electron. A positive imbalance makes Vzz more positive, but uneven p orbitals, which aren't counted, often outweigh it.", "The gradient at Au1 and Au2 is less sure than the known error says. Those of linear gold(I) were 11 to 38% too small, and those of square-planar gold(III) up to 1.9 mm/s off, most of all where the measured one is near zero.", "The remaining notes are on the crystal's structure and ground state.", "In our tests on compounds of Rh, Ir, Pd, Pt or Au with oxygen or a halogen, so narrow a gap in r²SCAN+rVV10 was typically 45 to 65% narrower than HSE06's, which may itself be too wide."]}, "run_times": {"this_property": ["r²SCAN+rVV10 single point with electric field gradients (10 atoms, 5×5×5 k-mesh): 29 s on 4 vCPUs (Intel Xeon).", "r²SCAN+rVV10 single point (10 atoms, 5×5×5 k-mesh): 25 s on 4 vCPUs (Intel Xeon).", "Together these used 3.6 vCPU-minutes."]}}